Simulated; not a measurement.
{"formula": "Eu2IrGa3", "space_group": "P6_3/mmc", "property": "magnetic ordering temperature, exchange couplings and magnons", "method": {"name": "r²SCAN+U (U = 5.4 eV on Eu) linear response, with a classical Monte Carlo", "program": "The DFT code and UppASD 6.0.2"}, "notes": ["The spins are turned slightly, with all the electrons free to relax, and the energy is mapped on E = −Σ J e·e over pairs of unit vectors, so a positive J favours parallel spins.", "The model leaves out anisotropy, which can hold a collinear order against a small gain.", "The Curie–Weiss temperature is much rougher than an ordering temperature, and can have the wrong sign where couplings compete.", "A coupling's neighbours are the number of such pairs that an atom of its first site has, on average.", "The values leave out spin–orbit coupling.", "The remaining notes are on the crystal's structure and ground state.", "r²SCAN puts Eu's filled 4f levels too high, which narrows the gap of a compound of divalent Eu or closes it, and its volume can be 5% too small.", "r²SCAN can choose the wrong magnetic order in a metal."], "caution": "Some of these results are doubtful; see the notes after them.", "values": {"neel_temperature_K": null, "mean_field_temperature_K": null, "curie_weiss_temperature_K": 54, "model_keeps_the_order": false, "magnon_bandwidth_meV": null, "mean_spins_with_what_they_induce_μB": {"Eu": 7.13}, "chief_couplings": [{"pair": "Eu–Eu", "distance_Å": 3.38, "neighbours": 3, "spins": "67% opposed", "J_meV": 2.14}, {"pair": "Eu–Eu", "distance_Å": 3.41, "neighbours": 1, "spins": "parallel", "J_meV": 6.12}, {"pair": "Eu–Eu", "distance_Å": 5.24, "neighbours": 1, "spins": "parallel", "J_meV": 2.15}, {"pair": "Eu–Eu", "distance_Å": 5.41, "neighbours": 6, "spins": "67% opposed", "J_meV": -0.49}, {"pair": "Eu–Eu", "distance_Å": 6.57, "neighbours": 3, "spins": "parallel", "J_meV": 1.47}, {"pair": "Eu–Eu", "distance_Å": 6.59, "neighbours": 6, "spins": "67% opposed", "J_meV": -0.62}]}, "structure": {"cell": {"a": 5.634, "c": 8.651}, "sites": [["Eu", "4f", "1/3", "2/3", 0.0526], ["Ir", "2a", 0, 0, 0], ["Ga", "6h", 0.8406, 0.6812, 0.25]], "relaxed_in": "r²SCAN", "starting_structure": "a measured one from the Crystallography Open Database"}, "ground_state": {"method": "r²SCAN", "program": "dft", "energy_above_hull_meV_per_atom": 0, "magnetic_order": "antiferromagnetic", "kind_of_order_is_decided_in_this_method": false}, "notes_on_the_results": {"notes": ["Europium's couplings are weak, so they can be sensitive to the PAW data, to the U, and to the orbitals on which that acts, which here are orthogonalised pseudo-atomic ones.", "In this calculation it is a metal.", "All of one atom's couplings add up to: Eu +11.1 meV. In such a sum each counts as positive where it favours this order. The model fades them out between 12 and 24 Å, and each sum is of the faded ones, though the chief couplings are given whole. Pairs that the crystal's symmetry relates have different couplings in this order, which no Heisenberg model on a rigid lattice would give. The couplings are therefore averaged, and then add up to: Eu +10.7 meV. In the model, parallel spins lie 1.6 meV per spin below this order, with the structure held.", "Cooled in UppASD, the model ends in another collinear order, 1.6 meV per spin below this order. That gain is 23.5% of the cooled state's energy. In that state the Eu–Eu pairs at 3.38 Å that are opposed in this order have a mean cosine of +1.00, and the Eu–Eu pairs at 6.59 Å that are opposed in this order have a mean cosine of +1.00. That is for the averaged couplings. With those that were calculated, a small turn lowers this order's energy markedly, so a canted state or another order may lie lower.", "In a classical Monte Carlo (UppASD) the cooled state orders at 33 K, against 54 K in mean field. Since that state isn't the collinear order that was calculated, neither of its temperatures is given as a value. Couplings from small turns may not hold so far from the calculated order, so they suggest only that turning some spins would lower it. The order's stiffness depends on distant couplings, which fade out of the model between 12 and 24 Å, so the Monte Carlo's figure is rough.", "The response is on a k-mesh of 250 points, with a smearing of 0.1 eV.", "A metal's distant couplings converge slowly. In our test on 142 metals of up to 16 atoms, by the force theorem, a k-mesh 1.5 times as fine, with the couplings faded out by 36 Å, changed the mean-field temperature by a median 1%. It changed those stiffnesses and magnon speeds that we would give as values by a median 3%, and one in ten by over 14%, and it reversed the order's stability against small turns in 9 of the metals.", "The remaining notes are on the crystal's structure and ground state.", "The magnetic order is undecided, since the lowest states are too close to rank with confidence.", "Spin–orbit coupling takes the ground state's density of states at the Fermi level from 0.81 to 0.99 per eV per atom. So large a change may come from a sharp peak, and is then unreliable."]}, "run_times": {"this_property": ["r²SCAN+U single point (24 atoms, 32 k-points, spin-polarised, light settings): 34 s on 4 vCPUs (AMD EPYC).", "r²SCAN+U single point with exchange couplings (24 atoms, 250 k-points, spin-polarised): 52 min on 60 vCPUs (Intel Xeon).", "UppASD, classical Heisenberg Monte Carlo temperature scan with the model's ground state (8 spins and 3,904 couplings per cell, supercells of some thousands of spins): 24 min on 2 vCPUs (AMD EPYC).", "Together these used 52 vCPU-hours."]}}